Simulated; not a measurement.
{"formula": "Ca5Si3", "space_group": "I4/mcm", "property": "electron–phonon coupling and superconductivity", "method": {"name": "An attempt at harmonic phonons and their coupling to the electrons by linear response in r²SCAN, without spin–orbit coupling, and then at the isotropic Eliashberg equations, with an assumed μ* of 0.13, the conventional value (arXiv:cond-mat/9604124), which we take at the phonons' root mean square energy", "program": "dft"}, "notes": ["The DFT code relaxed the crystal again in r²SCAN, where its volume is the same. Linear response gave its harmonic phonons and their coupling to the electrons, on a mesh that stands for a supercell 15 Å wide. The electrons' smearing of 0.4 eV, with which the phonons were calculated, can hide a weak charge-density wave. For the sums over the Fermi surface, the phonons and their coupling were interpolated onto a much denser mesh."], "caution": "Some of these results are doubtful; see the notes after them.", "structure": {"cell": {"a": 7.644, "c": 14.757}, "sites": [["Ca", "4c", 0, 0, 0], ["Ca", "16l", 0.181, 0.681, 0.1391], ["Si", "4a", 0, 0, 0.25], ["Si", "8h", 0.3879, 0.8879, 0]], "relaxed_in": "r²SCAN", "starting_structure": "a measured one from the Crystallography Open Database"}, "values": {"electron_phonon_coupling_lambda": null, "superconducting_temperature_K": null}, "ground_state": {"method": "r²SCAN", "program": "dft", "energy_above_hull_meV_per_atom": 0, "magnetic_order": "none"}, "notes_on_the_results": {"notes": ["No value is given. It is a semimetal or a poor metal, with a plasma energy of 0.8 eV in r²SCAN, whose few carriers depend too much on the functional and the mesh.", "The run's numbers follow all the same. They may be far off.", "Coupling: λ = 0.17, with 0.21 states per eV per atom at r²SCAN's Fermi level. The density of states is averaged over much less than 0.1 eV, and a mean over that range differs from it. The phonons that couple have a logarithmic mean of 19.8 meV and a root mean square of 22.8 meV, so λ⟨ω²⟩ = 88 meV². That product goes inversely as the mass of the atoms that move, so it weighs light atoms most, and compares the strength of scattering only between crystals of like masses. The highest phonon is 47.6 meV.", "Phonons under 21.0 meV give half of λ. By wavevector, the 27% of the zone that couples most strongly gives half. The three lowest of the 48 branches give 6%. By the atoms that move, Ca gives 0.11 and Si gives 0.06.", "Transition: the isotropic Eliashberg equations give none down to 0.1 K with an assumed repulsion of μ* = 0.13, or even 0.10.", "The coupling makes the electrons 1 + λ = 1.17 times as heavy, and with that their heat capacity over the temperature is γ = 4.53 mJ/(mol K²) per formula unit. The bands alone give a plasma energy of E = 0.8 eV and a Fermi speed of v = 0.17 × 10⁶ m/s, in the mean over directions. With no isotropic transition, no gap, penetration depth or coherence length is given.", "With an eighth of the points on the mesh for the Fermi surface, λ comes out within 1%. The density of states on the mesh for the Fermi surface is 4% below the converged one, so λ is probably about as much too low. The figure that is given for the states at the Fermi level is the converged one, and not the mesh's. The phonons' own mesh wasn't refined. The phonons were calculated directly at none of the wavevectors that would double the primitive cell, so an instability there could be missed."], "on_the_method": {"known_error": "In our tests on 39 superconductors it gave 0.3 to 5.5 times the measured transition temperature, and typically 1.3 times, on 20 its λ was typically 1.5 times the value inferred from experiment, and a few metals that hardly superconduct, or don't, got transitions of up to 12 K. Those runs had passed the checks that this one failed."}}, "run_times": {"this_property": ["r²SCAN single point, 2 runs (16 atoms): 9 s (3×3×3 k-mesh) and 22 s (200 k-points) on 4 vCPUs (AMD EPYC).", "r²SCAN relaxation (16 atoms, 5×5×5 k-mesh, 2 steps): 7 s on 16 vCPUs (AMD EPYC).", "r²SCAN DFPT electron–phonon coupling with its ground state, Boltzmann resistivity and Eliashberg equations (16 atoms, 72 k-points, 9-point q-mesh, 1,944-point fine k- and q-mesh): 29 min on 60 vCPUs (Intel Xeon).", "Together these used 29 vCPU-hours."]}}